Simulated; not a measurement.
{"material": "amorphous Ta₅₆Nb₄₄ oxide", "family": "optical oxide films and glasses", "design": {"base": "Ta", "second": "Nb", "second_percent": 44, "third": null, "third_percent": 0, "fourth": null, "fourth_percent": 0}, "nominal_atomic_percent": {"Nb": 12.57, "O": 71.43, "Ta": 16.0}, "method": "One cell of this glass, which learned potentials quenched from the melt and DFT then relaxed. One cell's values scatter about the glass's. Springs kept the hot anions from pairing. So fast a quench leaves more disorder than a real glass has, and the composition may really crystallise or unmix. VASP then calculated the cells in r²SCAN+rVV10 at one k-point, without spin. A cell counts as relaxed if no force is over 0.15 eV/Å. A learned potential proposes how the ions follow a strain or a field, and directions in which it slides are pinned. That can leave one cell's modulus a fifth too high. The moduli are Voigt's averages, an upper bound. Neighbours are counted within 1.32 times the cation's usual distance to its three nearest anions, and their means are over the cations. The mean bond length averages each kind of bond's median. The formation energy is from the elements' crystals and molecules, whose runs had their own cutoff and k-meshes, with no correction. The electrons' responses are plain r²SCAN's. The spectrum is of independent electrons on a finer mesh, with the empty bands raised by HSE06's shift. Tauc's line is fitted where α is 30,000 to 200,000 per cm, and no gap is given where it ends well below the cells' lowest transitions. The index is at 633 nm, from ε∞ in a finite field, with that spectrum's dispersion.", "check_against_measurements": {"summary": "Against measurements on dense films and bulk glasses of oxides and oxynitrides, this method's mean error, and its root-mean-square error in a change, were: density 1% low and 5% (45 cases); Young's modulus 18% low and 21% (29 cases); index 1% high and 3% (34 cases); dielectric constant κ 3% low and 37% (76 cases); Tauc gap 13% low and 23% (31 cases, and 1 with no value). Over amorphous materials of all sorts, they were 1% high and 2% for 50 bond lengths, and 1% high and 13% for 53 coordination numbers. No formation energy or thermal conductivity was compared.", "properties": {"density": {"bar": "met", "least_change_taken_as_resolved": "12%"}, "Young's modulus": {"bar": "missed, with an error in a change of 21% (23% among films), against a bar of 11% and 64% for predicting no change", "least_change_taken_as_resolved": "26%"}, "refractive index": {"bar": "missed, with an error in a change of 4.1% among films, against a bar of 3.5% and 19% for predicting no change", "least_change_taken_as_resolved": "7%"}, "dielectric constant κ": {"bar": "missed, with an error in a change of 37% (45% among films), against a bar of 15% and 90% for predicting no change", "least_change_taken_as_resolved": "57%"}, "Tauc gap": {"bar": "missed, with an error in a change of 23%, against a bar of 9% and 39% for predicting no change", "least_change_taken_as_resolved": "26%"}, "mean bond length": {"bar": "missed, with an error in a change of 2.7% among films, against a bar of 2% and 22% for predicting no change", "least_change_taken_as_resolved": "4%"}, "mean coordination number": {"bar": "missed, with an error in a change of 13% (15% among films), against a bar of 10% and 69% for predicting no change", "least_change_taken_as_resolved": "17%"}}}, "atoms_in_the_cell": {"Nb": 12, "O": 70, "Ta": 16}, "density_g_per_cm3": 5.87, "youngs_modulus_gpa": 73.944, "mean_coordination": 5.571, "mean_bond_length_angstrom": 1.954, "formation_energy_ev_per_atom": -2.93, "bulk_modulus_gpa": 52.384, "shear_modulus_gpa": 29.233, "failures": [], "structure_from_the_learned_potential": {"cubic_cell_side_angstrom": 11.367, "positions_angstrom": {"Nb": [[1.265, 4.547, 8.458], [3.284, 9.199, 8.423], [10.842, 7.322, 4.291], [1.249, 2.879, 5.491], [10.302, 0.888, 1.401], [2.255, 6.151, 5.492], [1.154, 5.432, 2.461], [3.728, 10.677, 0.268], [4.513, 9.816, 3.137], [5.765, 3.684, 1.339], [0.038, 9.819, 11.198], [4.906, 6.375, 3.934]], "O": [[8.321, 1.43, 9.602], [8.381, 0.212, 0.889], [0.77, 2.81, 9.692], [9.987, 0.401, 3.492], [5.321, 9.7, 4.921], [5.233, 7.921, 3.059], [5.459, 0.062, 0.079], [9.474, 3.714, 8.778], [1.687, 0.21, 8.832], [0.291, 10.679, 6.01], [6.503, 3.718, 9.25], [1.897, 5.933, 7.381], [10.728, 0.983, 8.174], [2.578, 4.164, 5.396], [10.604, 10.28, 1.436], [0.294, 7.92, 11.201], [9.062, 6.554, 3.727], [5.024, 4.546, 11.242], [10.37, 9.084, 4.247], [11.132, 2.734, 4.427], [10.83, 0.517, 10.897], [7.165, 8.342, 7.33], [4.632, 7.988, 7.9], [8.654, 5.072, 10.903], [5.893, 11.018, 2.949], [2.175, 6.185, 1.002], [10.796, 4.928, 1.702], [2.989, 6.188, 3.563], [7.79, 5.428, 7.228], [5.37, 4.92, 2.939], [4.108, 6.643, 5.751], [2.804, 3.313, 8.282], [8.684, 3.973, 4.92], [4.763, 0.968, 5.29], [10.637, 9.764, 9.439], [6.53, 6.403, 5.331], [0.312, 7.222, 2.636], [9.916, 2.657, 0.082], [2.816, 7.888, 9.889], [0.341, 5.658, 9.686], [3.966, 10.349, 9.687], [7.565, 4.371, 1.932], [4.396, 2.584, 1.936], [6.733, 6.453, 9.149], [4.89, 5.134, 7.824], [1.955, 3.71, 2.212], [3.483, 10.454, 6.954], [8.068, 10.243, 4.937], [2.624, 1.356, 0.027], [9.523, 10.141, 7.186], [1.164, 7.638, 5.335], [7.358, 10.426, 9.611], [2.827, 5.117, 9.886], [2.373, 1.615, 4.008], [1.433, 9.133, 7.986], [1.931, 1.384, 6.441], [0.672, 1.381, 1.834], [0.644, 5.378, 4.328], [9.367, 2.489, 2.36], [10.006, 6.516, 6.033], [0.38, 3.679, 7.02], [1.813, 10.196, 11.335], [4.324, 2.213, 9.646], [6.778, 2.392, 0.372], [6.699, 11.26, 6.899], [7.375, 1.52, 4.238], [3.435, 0.069, 2.054], [2.916, 10.208, 4.165], [4.167, 9.189, 1.216], [9.471, 1.149, 5.834]], "Ta": [[5.948, 6.7, 7.383], [9.919, 10.743, 5.11], [6.459, 11.269, 4.881], [4.469, 4.088, 9.375], [2.541, 1.874, 2.145], [10.083, 2.077, 9.525], [1.665, 6.699, 10.663], [7.71, 10.036, 7.824], [9.215, 4.129, 1.095], [7.202, 0.628, 10.966], [0.131, 10.578, 7.923], [2.37, 1.755, 9.573], [9.153, 2.213, 4.316], [7.886, 4.874, 9.124], [3.12, 0.193, 5.494], [8.461, 5.768, 5.341]]}}, "structure_relaxed_by_dft": {"cubic_cell_side_angstrom": 11.321, "positions_angstrom": {"Nb": [[1.25, 4.498, 8.439], [3.262, 9.178, 8.391], [10.787, 7.301, 4.251], [1.247, 2.881, 5.436], [10.241, 0.897, 1.398], [2.219, 6.15, 5.51], [1.206, 5.428, 2.491], [3.699, 10.616, 0.25], [4.484, 9.765, 3.119], [5.763, 3.676, 1.335], [0.012, 9.742, 11.176], [4.865, 6.348, 3.922]], "O": [[8.297, 1.403, 9.534], [8.341, 0.205, 0.869], [0.795, 2.769, 9.629], [9.922, 0.416, 3.475], [5.289, 9.636, 4.906], [5.205, 7.874, 3.025], [5.429, 0.072, 0.109], [9.469, 3.698, 8.74], [1.691, 0.15, 8.781], [0.324, 10.638, 5.966], [6.512, 3.685, 9.189], [1.911, 5.911, 7.384], [10.72, 0.956, 8.137], [2.58, 4.16, 5.333], [10.568, 10.247, 1.465], [0.31, 7.862, 11.171], [9.04, 6.513, 3.669], [5.022, 4.53, 11.188], [10.294, 9.058, 4.198], [11.078, 2.741, 4.37], [10.772, 0.509, 10.85], [7.145, 8.316, 7.307], [4.609, 7.97, 7.877], [8.623, 5.075, 10.875], [5.864, 10.985, 2.947], [2.21, 6.128, 0.994], [10.789, 4.911, 1.719], [2.931, 6.191, 3.547], [7.777, 5.445, 7.205], [5.32, 4.884, 2.946], [4.075, 6.643, 5.726], [2.822, 3.283, 8.243], [8.646, 3.973, 4.92], [4.713, 0.965, 5.307], [10.559, 9.707, 9.417], [6.494, 6.397, 5.31], [0.356, 7.216, 2.615], [9.901, 2.677, 0.075], [2.85, 7.897, 9.899], [0.352, 5.621, 9.661], [3.95, 10.379, 9.625], [7.525, 4.399, 1.946], [4.387, 2.561, 1.92], [6.692, 6.422, 9.136], [4.882, 5.108, 7.768], [1.973, 3.694, 2.242], [3.415, 10.374, 6.891], [8.019, 10.214, 4.987], [2.621, 1.374, 0.018], [9.519, 10.082, 7.141], [1.139, 7.642, 5.332], [7.32, 10.355, 9.58], [2.836, 5.095, 9.832], [2.34, 1.581, 3.985], [1.407, 9.019, 7.979], [1.927, 1.411, 6.438], [0.659, 1.403, 1.808], [0.608, 5.374, 4.354], [9.285, 2.488, 2.342], [9.947, 6.563, 6.002], [0.378, 3.682, 6.967], [1.781, 10.167, 11.293], [4.358, 2.162, 9.578], [6.784, 2.396, 0.363], [6.622, 11.225, 6.908], [7.323, 1.527, 4.245], [3.421, 0.053, 2.052], [2.876, 10.12, 4.126], [4.148, 9.129, 1.194], [9.448, 1.161, 5.84]], "Ta": [[5.934, 6.687, 7.363], [9.886, 10.705, 5.097], [6.395, 11.233, 4.884], [4.488, 4.054, 9.323], [2.544, 1.855, 2.103], [10.066, 2.048, 9.491], [1.706, 6.66, 10.62], [7.689, 10.011, 7.79], [9.194, 4.133, 1.12], [7.158, 0.623, 10.902], [0.126, 10.483, 7.894], [2.405, 1.705, 9.493], [9.106, 2.214, 4.318], [7.888, 4.866, 9.094], [3.052, 0.19, 5.443], [8.412, 5.776, 5.308]]}}, "run_times": ["melt and quench on the learned potential PET-MAD-S 1.6 (with VASP's single points, to correct its pressure), 3 runs (98 atoms): 3,563 to 9,633 s each on 4 vCPUs (AMD EPYC, Intel Xeon).", "r²SCAN+rVV10 relaxation in VASP, 6 runs (98 atoms): 433 to 1,408 s each on 16 vCPUs (AMD EPYC, Intel Xeon).", "r²SCAN response to a field in VASP, 4 runs (98 atoms): 1,511 to 3,569 s each on 16 vCPUs (AMD EPYC, Intel Xeon).", "r²SCAN response to a field in VASP (again, by damped steps, as the Born charges had missed their sum rule), 2 runs (98 atoms): 2,412 to 7,017 s each on 16 vCPUs (AMD EPYC, Intel Xeon).", "r²SCAN+rVV10 force constants in VASP, 4 runs (98 atoms): 522 to 762 s each on 16 vCPUs (AMD EPYC, Intel Xeon).", "r²SCAN+rVV10 elastic constants in VASP, 6 runs (98 atoms): 899 to 1,463 s each on 16 vCPUs (AMD EPYC, Intel Xeon).", "HSE06 levels in VASP, 4 runs (98 atoms): 209 to 342 s each on 16 vCPUs (AMD EPYC, Intel Xeon).", "r²SCAN optical spectrum in VASP, 4 runs (98 atoms): 626 to 1,231 s each on 16 vCPUs (AMD EPYC, Intel Xeon).", "melt and quench on the learned potential PET-MAD-S 1.6, 3 runs (98 atoms): 7,573 to 10,199 s each on 4 vCPUs (AMD EPYC)."]}